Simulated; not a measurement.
{"formula": "Sc3IrIn3Si2", "space_group": "P-62m", "property": "optical response and colour of a metal", "method": {"name": "r²SCAN", "program": "dft", "known_error": "In our tests on 21 metals, its reflectance near 633 nm missed the measured one by 4 percentage points in the median, but by 19 to 28 in copper, TiN and AuAl₂, and in an earlier test by 38 in VN."}, "notes": ["The spectrum is that of independent particles, without local fields or spin–orbit coupling. The free electrons' damping isn't calculated, but taken as 0.1 eV. The transitions between bands are smeared by 0.1 eV, and their lifetimes, which would smooth peaks and dips, are left out.", "A reflectance is a flat surface's at normal incidence, and the colour is that of its mirror reflection in daylight. They and ε are means over polarisations. The film is free-standing and has that mean ε, and the sunlight is AM1.5G. The sphere is far smaller than the wavelength, and a value for a range is a mean over photon energy. The dip is the lowest clear local minimum from 390 to 750 nm, and its place is only rough.", "The lowest plasmon is taken as the first energy at which ε₁ rises through zero with an ε₂ under 2, or under 5 if that zero is sharp. The strongest peak of energy loss can lie far higher. Over 8 eV ε₁ often grazes zero, so the plasmon can be many eV wide, and another zero could have counted. Its energy hasn't been tested against measurement."], "values": {"unscreened_plasma_energy_of_free_electrons_eV": 2.85, "least_unscreened_plasma_energy_over_polarisations_eV": 2.79, "polarisation_of_plasmon_and_onset": "none, as they are those of the mean ε", "lowest_plasmon_eV": 14.21, "interband_onset_eV": null, "reflectance_percent": {"450 nm": 52, "550 nm": 46, "633 nm": 49, "650 nm": 50}, "permittivity_at_633_nm": {"ε1": 9.9, "ε2": 21}, "dip_in_reflectance": {"wavelength_nm": 530, "reflectance_percent": 45}, "interband_ε2": {"0.5 eV": 9.3, "0.75 eV": 7.1, "1 eV": 16, "1.25 eV": 19, "1.5 eV": 20, "2 eV": 20, "3 eV": 20, "5 eV": 10}, "colour_CIELAB": {"L*": 74, "a*": 5, "b*": -5, "C*": 7}, "sunlight_absorbed_by_an_opaque_piece_percent": 51, "daylight_through_a_10_nm_film_percent": 24, "width_of_hyperbolic_range_eV": 0.0, "absorption_of_a_small_sphere_in_water_um2_per_um3": {"400 to 700 nm": 9.4, "700 to 1350 nm": 3.7}, "mean_interband_ε2_from_800_to_2500_nm": 14}, "structure": {"cell": {"a": 7.002, "c": 4.139}, "sites": [["Sc", "3f", 0.4031, 0, 0], ["Ir", "1a", 0, 0, 0], ["In", "3g", 0.7458, 0, 0.5], ["Si", "2d", "1/3", "2/3", 0.5]], "relaxed_in": "r²SCAN", "starting_structure": "a guess, made by putting other elements into a known structure and scaling its cell"}, "ground_state": {"method": "r²SCAN", "program": "dft", "energy_above_hull_meV_per_atom": 150, "magnetic_order": "none"}, "notes_on_the_results": {"notes": ["The free electrons' plasma energy is 2.85 eV (2.8 across c and 3.0 along c). The mean ε₁ first rises through zero at 0.64 eV, but with an ε₂ of 10 that is too damped to count as a plasmon. The lowest zero that is sharp, or has little loss, is the plasmon at 14.21 eV.", "Up to 8 eV, the mean ε₂ of the transitions between bands has local peaks of 21 at 1.8 eV and 23 at 2.8 eV. It is already over 1 at 0.3 eV, the lowest energy that is looked at, so no onset is given. A clear window, in which it stays under 1 just above the plasmon, is looked for only where the plasmon lies under 5 eV.", "At 633 nm, depending on the polarisation, it reflects 52% across c and 45% along c, a contrast of 6 points by the unrounded values.", "Between 0.5 and 5 eV, a small sphere of it in water absorbs with its most prominent peak at 0.63 eV, where its cross-section for each volume is 6.2 μm² per μm³ and ε is −3.5 + 8.3i for the polarisation that absorbs most. By 5 eV that cross-section has risen further, to 52. The sphere's plasmon needs ε₁ near −3.5 and a small ε₂.", "From 3.29 eV to 3.36 eV, ε₁ is negative for one polarisation and positive for another. But to count as hyperbolic it has to be larger in size than ε₂ in both, and no such range is 0.05 eV wide. Within that stretch it comes nearest at 3.35 eV, where ε is −0.65 + 20i across c and 0.66 + 22i along c."]}, "run_times": {"this_property": ["r²SCAN single point with independent-particle optics (9 atoms, 396 k-points, 122 bands, k·p interpolation between the k-points): 78 s on 4 vCPUs (AMD EPYC)."]}}